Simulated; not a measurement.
{"material": "amorphous Mg₀.₇Sc₀.₃O₁.₁₅ on GaN", "family": "amorphous insulators on GaN and silicon carbide", "design": {"channel": "GaN", "host": "Mg", "guest": "Sc", "share": 0.3, "nitrogen": 0}, "what": "one cell of amorphous Mg₀.₇Sc₀.₃O₁.₁₅", "formula": "Mg42Sc18O69", "method": "Quenched from the melt with the learned potential PET-MAD, which also gave the vibrations, and relaxed with its cell in r²SCAN (our DFT code). The gap with vibrations is from one snapshot, so its difference from the gap at rest is noisy. A gap is at Γ. It passes over one filled level for every 20 anions, and up to as many empty ones that are spread over fewer than ten atoms. The optical permittivity is from r²SCAN in VASP.", "check_against_measurements": {"summary": "Barriers for holes were compared with 18 photoemission values from three groups, mostly of simple oxides on GaN. A change of insulator within one group's values was 0.63 eV off, against 1.03 eV for predicting no change, but among the metal oxides alone it was hardly better than predicting no change. Barriers for electrons failed the same check (1.6 eV off, no better than no change), and oxynitrides, the interface's own dipole and the other properties are unchecked.", "properties": {"barrier for holes": {"bar": "missed, with an error in a change of 0.63 eV, where 0.5 was allowed and predicting no change gives 1.03", "least_change_taken_as_resolved": "0.65 eV"}}, "failed": {"barrier for electrons": "an error in a change of 1.63 eV, against a bar of 0.50 and 1.60 for predicting no change"}}, "known_limit": "Against 12 measured cases on GaN and SiC, ten of this method's conduction edges were within about 0.8 eV, as often high as low. MgO's was about 3 eV too low, and that of an oxide of Al and Ti 1.5 eV too high. So a change in the barrier for electrons between insulators was no better than predicting none.", "caveats": ["By our own rule, a cell is partly crystallised if its cations' strongest Bragg peak is over half a perfect crystal's. Glassy ones have 0.15 to 0.4 of it, and some lie between.", "The hybrid's gaps of these glasses can miss those of real films by about 2 eV either way. Silica's is 9.9 eV against a measured 8.9 (Afanas'ev and Stesmans, 2000), and MgO's barriers on GaN are 2.3 eV for holes and 0.1 for electrons, against a measured 1.2 and 2.8 (Supardan and colleagues, 2019)."], "quench_ps": 14.1, "partly_crystallised": false, "density_g_cm3": 3.192, "optical_permittivity_zz": 3.311, "gap_ev": {"r2scan": 4.055, "hse06": 5.023, "dielectric_dependent_pbe0": 6.241, "dielectric_dependent_pbe0_with_vibrations": 5.959}, "cations": {"Mg": {"anions_around": 4.571, "median_bond_angstrom": 2.013}, "Sc": {"anions_around": 5.722, "median_bond_angstrom": 2.106}}, "largest_force_left_ev_angstrom": 0.02, "structure_from_learned_potential": {"lattice_angstrom": [[11.509, 0.0, 0.0], [0.0, 11.509, 0.0], [0.0, 0.0, 11.509]], "sites_fractional": [["O", 0.6625, 0.8861, 0.6591], ["Sc", 0.2351, 0.3615, 0.1671], ["O", 0.5231, 0.7291, 0.7598], ["Mg", 0.9508, 0.3983, 0.14], ["O", 0.8792, 0.5577, 0.1082], ["O", 0.4622, 0.5033, 0.8404], ["O", 0.1294, 0.9417, 0.0056], ["O", 0.469, 0.1476, 0.5301], ["Mg", 0.9193, 0.2448, 0.9052], ["Mg", 0.4623, 0.9958, 0.4539], ["O", 0.6913, 0.5639, 0.6799], ["O", 0.3595, 0.2738, 0.7524], ["O", 0.9673, 0.8183, 0.135], ["O", 0.3192, 0.4453, 0.3081], ["Sc", 0.7959, 0.8966, 0.7849], ["O", 0.8737, 0.2737, 0.7441], ["Mg", 0.668, 0.3365, 0.0082], ["O", 0.1653, 0.486, 0.799], ["Mg", 0.5015, 0.4473, 0.2222], ["Mg", 0.2486, 0.8235, 0.3684], ["Mg", 0.2553, 0.0987, 0.3164], ["Mg", 0.4352, 0.5125, 0.4254], ["Sc", 0.6175, 0.0225, 0.2451], ["Mg", 0.9509, 0.3843, 0.405], ["Mg", 0.3965, 0.4094, 0.9721], ["Mg", 0.7181, 0.5936, 0.1408], ["O", 0.2677, 0.6541, 0.6536], ["Mg", 0.8373, 0.8535, 0.2506], ["Sc", 0.5334, 0.9124, 0.7712], ["Mg", 0.3714, 0.7095, 0.5338], ["O", 0.9107, 0.5025, 0.7509], ["O", 0.7955, 0.4638, 0.4235], ["O", 0.3455, 0.5641, 0.0688], ["O", 0.2597, 0.9408, 0.2532], ["Mg", 0.8131, 0.1522, 0.3936], ["O", 0.7678, 0.1925, 0.9796], ["O", 0.2308, 0.3312, 0.9806], ["O", 0.0833, 0.1698, 0.8552], ["O", 0.8813, 0.2933, 0.2675], ["Mg", 0.5169, 0.223, 0.383], ["Sc", 0.9896, 0.8265, 0.9563], ["O", 0.2689, 0.6562, 0.4092], ["O", 0.0844, 0.4757, 0.5131], ["O", 0.6241, 0.6816, 0.0175], ["Mg", 0.6283, 0.1016, 0.9385], ["Mg", 0.5992, 0.1697, 0.6336], ["Mg", 0.29, 0.6006, 0.2464], ["Mg", 0.8668, 0.6473, 0.6741], ["O", 0.4409, 0.0878, 0.288], ["Mg", 0.8528, 0.1606, 0.6278], ["O", 0.5163, 0.25, 0.9595], ["O", 0.6614, 0.9232, 0.8966], ["O", 0.9847, 0.6442, 0.3479], ["O", 0.9978, 0.1478, 0.0923], ["Sc", 0.2274, 0.899, 0.6317], ["O", 0.537, 0.8379, 0.188], ["Sc", 0.0947, 0.6545, 0.4841], ["O", 0.3519, 0.8765, 0.5039], ["O", 0.7887, 0.7308, 0.5371], ["Sc", 0.2733, 0.9005, 0.9057], ["Mg", 0.6479, 0.8601, 0.0529], ["O", 0.4769, 0.6168, 0.2577], ["Mg", 0.8225, 0.6325, 0.3999], ["Mg", 0.7195, 0.3551, 0.2923], ["Mg", 0.0268, 0.1911, 0.2537], ["O", 0.5589, 0.0887, 0.7782], ["O", 0.7235, 0.4676, 0.9064], ["Sc", 0.1251, 0.6653, 0.7777], ["O", 0.5241, 0.65, 0.4903], ["Mg", 0.3798, 0.6425, 0.7887], ["O", 0.12, 0.8374, 0.4792], ["O", 0.6673, 0.1809, 0.3037], ["O", 0.1003, 0.3389, 0.3031], ["O", 0.7558, 0.9596, 0.1457], ["O", 0.233, 0.1824, 0.1686], ["O", 0.0583, 0.6542, 0.9563], ["O", 0.9421, 0.2389, 0.5052], ["O", 0.1818, 0.7224, 0.1887], ["Mg", 0.9953, 0.3766, 0.6632], ["O", 0.9665, 0.3933, 0.9688], ["O", 0.6567, 0.4321, 0.1531], ["O", 0.1269, 0.0385, 0.6127], ["Mg", 0.1285, 0.8854, 0.1651], ["Mg", 0.3361, 0.2408, 0.5884], ["Sc", 0.0345, 0.0238, 0.7697], ["O", 0.2575, 0.2154, 0.4416], ["Mg", 0.8556, 0.0637, 0.0531], ["O", 0.8576, 0.9644, 0.3871], ["O", 0.3595, 0.8221, 0.0395], ["O", 0.6226, 0.3395, 0.6531], ["O", 0.3615, 0.4249, 0.5592], ["Sc", 0.4188, 0.1731, 0.0955], ["Mg", 0.2211, 0.4781, 0.6417], ["Mg", 0.1981, 0.2982, 0.8062], ["O", 0.4116, 0.339, 0.1356], ["Mg", 0.7341, 0.9384, 0.5096], ["O", 0.6022, 0.9165, 0.3981], ["Mg", 0.2318, 0.684, 0.0281], ["Mg", 0.7568, 0.4065, 0.7473], ["Mg", 0.4194, 0.1533, 0.8436], ["O", 0.3241, 0.078, 0.9665], ["O", 0.5378, 0.0424, 0.0823], ["O", 0.3541, 0.9405, 0.7529], ["Mg", 0.4718, 0.3954, 0.7107], ["Mg", 0.612, 0.5944, 0.8562], ["Sc", 0.0048, 0.9631, 0.4821], ["O", 0.264, 0.7248, 0.8706], ["Mg", 0.4021, 0.9367, 0.1577], ["O", 0.5576, 0.3935, 0.3845], ["O", 0.1172, 0.8709, 0.7849], ["Sc", 0.154, 0.1323, 0.0156], ["Sc", 0.4706, 0.6938, 0.0977], ["O", 0.9089, 0.976, 0.9003], ["Mg", 0.6594, 0.4467, 0.5238], ["Sc", 0.8838, 0.541, 0.9217], ["O", 0.7246, 0.1124, 0.5375], ["O", 0.0772, 0.0762, 0.3711], ["Sc", 0.0186, 0.6437, 0.1774], ["Mg", 0.1213, 0.4663, 0.9632], ["O", 0.8627, 0.7437, 0.836], ["O", 0.1129, 0.4932, 0.1353], ["Mg", 0.5809, 0.7492, 0.3312], ["Mg", 0.1062, 0.1822, 0.5185], ["Sc", 0.6318, 0.7093, 0.6131], ["O", 0.0273, 0.6831, 0.6374], ["O", 0.9007, 0.9915, 0.6565], ["O", 0.1544, 0.303, 0.6371], ["Sc", 0.2127, 0.3815, 0.4261], ["O", 0.7397, 0.7086, 0.2722]]}, "structure_after_r2scan": {"lattice_angstrom": [[11.691, -0.203, 0.074], [-0.203, 11.239, -0.08], [0.074, -0.08, 11.62]], "sites_fractional": [["O", 0.6655, 0.8879, 0.6633], ["Sc", 0.233, 0.3665, 0.1702], ["O", 0.5282, 0.7276, 0.763], ["Mg", 0.9435, 0.3716, 0.1148], ["O", 0.8741, 0.5492, 0.1011], ["O", 0.4572, 0.5071, 0.8472], ["O", 0.1322, 0.9451, 0.0295], ["O", 0.4728, 0.1473, 0.5284], ["Mg", 0.9185, 0.2455, 0.8819], ["Mg", 0.4487, 0.9952, 0.4478], ["O", 0.679, 0.5583, 0.6762], ["O", 0.3609, 0.2719, 0.7499], ["O", 0.9635, 0.8096, 0.1432], ["O", 0.3148, 0.4405, 0.3167], ["Sc", 0.7943, 0.9058, 0.7999], ["O", 0.8868, 0.2904, 0.721], ["Mg", 0.6681, 0.3439, 0.001], ["O", 0.1525, 0.4823, 0.7901], ["Mg", 0.5064, 0.4429, 0.2253], ["Mg", 0.2464, 0.8219, 0.3724], ["Mg", 0.2539, 0.097, 0.3064], ["Mg", 0.4376, 0.5107, 0.426], ["Sc", 0.6157, 0.0226, 0.2448], ["Mg", 0.9585, 0.4186, 0.3816], ["Mg", 0.3913, 0.4123, 0.9755], ["Mg", 0.7196, 0.5932, 0.1383], ["O", 0.2758, 0.6671, 0.665], ["Mg", 0.832, 0.854, 0.2439], ["Sc", 0.5341, 0.9111, 0.7727], ["Mg", 0.3738, 0.7118, 0.5365], ["O", 0.9177, 0.5323, 0.744], ["O", 0.7925, 0.4555, 0.4298], ["O", 0.3359, 0.561, 0.0797], ["O", 0.2777, 0.933, 0.2582], ["Mg", 0.8127, 0.147, 0.391], ["O", 0.7691, 0.1999, 0.9697], ["O", 0.2281, 0.3309, 0.9748], ["O", 0.0832, 0.1682, 0.8488], ["O", 0.8831, 0.2965, 0.2701], ["Mg", 0.5242, 0.2213, 0.3844], ["Sc", 0.9951, 0.8347, 0.9708], ["O", 0.2644, 0.6549, 0.4189], ["O", 0.0883, 0.48, 0.5227], ["O", 0.6227, 0.6797, 0.0202], ["Mg", 0.6247, 0.1058, 0.9388], ["Mg", 0.6016, 0.165, 0.6327], ["Mg", 0.2923, 0.6015, 0.2565], ["Mg", 0.8884, 0.6814, 0.671], ["O", 0.4439, 0.0965, 0.2839], ["Mg", 0.8626, 0.1572, 0.6199], ["O", 0.5175, 0.253, 0.9602], ["O", 0.6552, 0.9282, 0.9003], ["O", 0.9767, 0.597, 0.3455], ["O", 0.9961, 0.1849, 0.087], ["Sc", 0.2259, 0.8759, 0.6514], ["O", 0.5397, 0.8373, 0.1895], ["Sc", 0.0894, 0.6568, 0.4721], ["O", 0.3359, 0.8776, 0.5115], ["O", 0.7946, 0.7311, 0.5382], ["Sc", 0.2714, 0.9023, 0.919], ["Mg", 0.6445, 0.8646, 0.0526], ["O", 0.474, 0.6142, 0.2611], ["Mg", 0.817, 0.6286, 0.4005], ["Mg", 0.724, 0.3557, 0.2928], ["Mg", 0.022, 0.1931, 0.2578], ["O", 0.5565, 0.0901, 0.7787], ["O", 0.7249, 0.4729, 0.8976], ["Sc", 0.1202, 0.6659, 0.7872], ["O", 0.5239, 0.6587, 0.4897], ["Mg", 0.3812, 0.6518, 0.7986], ["O", 0.0865, 0.8261, 0.4133], ["O", 0.6713, 0.1813, 0.3068], ["O", 0.1046, 0.3359, 0.3119], ["O", 0.7558, 0.9663, 0.1441], ["O", 0.238, 0.1849, 0.1634], ["O", 0.0523, 0.6531, 0.961], ["O", 0.9656, 0.1596, 0.4818], ["O", 0.1756, 0.7143, 0.1984], ["Mg", 0.0159, 0.408, 0.6799], ["O", 0.9617, 0.3979, 0.9457], ["O", 0.6573, 0.4279, 0.1538], ["O", 0.1236, 0.01, 0.6123], ["Mg", 0.1181, 0.8944, 0.1987], ["Mg", 0.3459, 0.2417, 0.5847], ["Sc", 0.0342, 0.0155, 0.7703], ["O", 0.2505, 0.1971, 0.4479], ["Mg", 0.8557, 0.0797, 0.054], ["O", 0.845, 0.9615, 0.3811], ["O", 0.3665, 0.8178, 0.0391], ["O", 0.6229, 0.3353, 0.657], ["O", 0.3692, 0.4284, 0.5632], ["Sc", 0.4184, 0.175, 0.0968], ["Mg", 0.2334, 0.4901, 0.6412], ["Mg", 0.2022, 0.2966, 0.8015], ["O", 0.4085, 0.3452, 0.1333], ["Mg", 0.7266, 0.9403, 0.5089], ["O", 0.5922, 0.9193, 0.4007], ["Mg", 0.2312, 0.6863, 0.0416], ["Mg", 0.7639, 0.4165, 0.7368], ["Mg", 0.4206, 0.1562, 0.8442], ["O", 0.3221, 0.0813, 0.9649], ["O", 0.5382, 0.0441, 0.083], ["O", 0.3525, 0.9265, 0.7621], ["Mg", 0.4785, 0.3981, 0.7164], ["Mg", 0.612, 0.5954, 0.8546], ["Sc", 0.003, 0.9737, 0.4428], ["O", 0.2566, 0.7155, 0.8823], ["Mg", 0.4077, 0.9338, 0.1581], ["O", 0.5577, 0.3948, 0.3846], ["O", 0.1184, 0.8689, 0.8112], ["Sc", 0.1521, 0.1397, 0.0155], ["Sc", 0.4708, 0.689, 0.1004], ["O", 0.9137, 0.9815, 0.9163], ["Mg", 0.6563, 0.4403, 0.5266], ["Sc", 0.8846, 0.552, 0.9186], ["O", 0.7283, 0.1169, 0.5374], ["O", 0.0777, 0.0398, 0.3013], ["Sc", 0.0143, 0.6306, 0.1756], ["Mg", 0.1171, 0.4629, 0.9598], ["O", 0.8659, 0.7523, 0.8378], ["O", 0.0986, 0.4755, 0.1301], ["Mg", 0.5792, 0.7487, 0.3327], ["Mg", 0.1169, 0.1682, 0.5487], ["Sc", 0.6353, 0.7085, 0.6148], ["O", 0.0541, 0.7185, 0.6327], ["O", 0.8903, 0.0003, 0.6839], ["O", 0.1617, 0.3066, 0.6346], ["Sc", 0.2078, 0.371, 0.436], ["O", 0.7371, 0.7046, 0.2751]]}, "run_times": ["r²SCAN and HSE06 on the channel's crystal in our DFT code (4 atoms): 11 s on 16 vCPUs (Intel Xeon).", "melt, quench and vibrations of the glass with PET-MAD, 6 runs (129 atoms): 1,053 to 1,224 s each on 4 vCPUs (Intel Xeon).", "r²SCAN relaxation of the glass in our DFT code, 6 runs (129 atoms): 95 to 346 s each on 16 vCPUs (AMD EPYC, Intel Xeon).", "levels of the glass in our DFT code, once with HSE06 and twice with dielectric-dependent PBE0, 6 runs (129 atoms): 349 to 527 s each on 16 vCPUs (AMD EPYC).", "melt and quench of the insulator on the channel with PET-MAD, 10 runs (306 atoms): 1,740 to 3,187 s each on 16 vCPUs (AMD EPYC).", "r²SCAN relaxation of the stack in our DFT code, 10 runs (396 atoms): 299 to 756 s each on 16 vCPUs (AMD EPYC, Intel Xeon)."]}